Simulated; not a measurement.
{"formula": "Sr4InSnN2", "space_group": "Amm2", "property": "Bader charges", "method": {"name": "r²SCAN+rVV10, with Bader's analysis of the density", "program": "our DFT code", "known_error": "In our tests on over 100 crystals, our DFT code's and VASP's mean charges of an element differed by 0.01 e in the median, and by about 0.3 e at most, in perchlorates, where our DFT code's match a calculation with all the electrons."}, "notes": ["A Bader charge is not an oxidation state: in a salt it's usually smaller, and in an alloy it also counts how the atoms share the space.", "Our own script averages the atoms' charges, and gives any maximum of the density on a bond between two like atoms of a non-metal or metalloid to those atoms.", "Electrons between the atoms, as in an electride, count as an atom's unless the density has a maximum there.", "The values leave out spin–orbit coupling."], "values": {"mean_charges_e": {"Sr": 1.34, "In": -0.57, "Sn": -0.93, "N": -1.94}, "mean_basin_volumes_Å3": {"Sr": 20.1, "In": 38.1, "Sn": 42.2, "N": 20.8}}, "structure": {"cell": {"a": 5.222, "b": 3.7, "c": 20.953}, "sites": [["Sr", "2a", 0, 0, 0], ["Sr", "2a", 0, 0, 0.1681], ["Sr", "2b", 0.5, 0, 0.3981], ["Sr", "2b", 0.5, 0, 0.5664], ["In", "2a", 0, 0, 0.8225], ["Sn", "2b", 0.5, 0, 0.7448], ["N", "2a", 0, 0, 0.5857], ["N", "2b", 0.5, 0, 0.9801]], "relaxed_in": "r²SCAN+rVV10", "starting_structure": "a calculated one from the Open Quantum Materials Database"}, "ground_state": {"method": "r²SCAN+rVV10", "program": "our DFT code", "energy_above_hull_meV_per_atom": 53, "magnetic_order": "none"}, "run_times": {"this_property": ["Our DFT code, r²SCAN+rVV10 single point with Bader charges (8 atoms, 450 k-points): 13 s on 16 vCPUs (AMD EPYC)."]}}